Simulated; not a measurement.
{"formula": "AgCu3Co4O12", "space_group": "Im-3", "property": "relaxed structure and formation energy", "method": {"name": "r²SCAN+U (U = 2.3 eV on Co)", "program": "dft", "known_error": "On oxides and halides with a U in our tests, it missed measured formation enthalpies by 0.03 eV per atom and volumes by 1% on average. Its competing phases and elements may have used any of our builds. Put on one zero, their energies agreed within 0.13 meV per atom in nine of ten, but about one magnetic run in fifty ended in another state."}, "notes": ["A learned potential took the relaxation's first steps, and DFT finished it. No distortion of lower symmetry was looked for, except any that an order of spins or orbitals brings, so the crystal may be unstable against one.", "The hull is built from a list of measured and predicted phases of these elements, in the same method. Most of those were relaxed by a learned potential and then loosely by DFT, which in a few left the potential's cell as it was.", "The energies of the metals with a U, and of O₂, F₂ and Cl₂, each have a shift that is fitted to measured formation enthalpies.", "The states at the Fermi level are averaged over about 0.1 eV.", "The formation energy is relative to fcc Ag, fcc Cu, Co's fitted energy and O₂'s fitted energy.", "Our list of phases has no other structure of this formula, so none was compared.", "r²SCAN binds monovalent Cu in oxides too weakly against divalent Cu and the metal, by about 0.1 eV for each Cu atom in our test against measurement. So it makes Cu₂O unstable against CuO and Cu, though the real one is stable.", "r²SCAN+U can choose the wrong magnetic order, or give one to a crystal that really has none."], "caution": "Some of these results are doubtful; see the notes after them.", "structure": {"cell": {"a": 7.094}, "sites": [["Ag", "2a", 0, 0, 0], ["Cu", "6b", 0, 0.5, 0.5], ["Co", "8c", 0.25, 0.25, 0.25], ["O", "24g", 0, 0.1769, 0.3122]], "relaxed_in": "r²SCAN+U (U = 2.3 eV on Co)", "before_relaxation": {"source": "a calculated one from the Alexandria database", "space_group": "Im-3", "cell": {"a": 7.264}, "sites": [["Ag", "2a", 0, 0, 0], ["Cu", "6b", 0, 0.5, 0.5], ["Co", "8c", 0.25, 0.25, 0.25], ["O", "24g", 0, 0.1771, 0.3137]]}}, "values": {"formation_energy_eV_per_atom": -0.811, "energy_above_hull_meV_per_atom": 98, "band_gap_eV": 0.0, "states_at_fermi_level_per_eV_per_atom": 0.53, "unenhanced_sommerfeld_coefficient_mJ_per_K2_per_mol_of_atoms": 1.26, "density_g_per_cm3": 6.76, "volume_Å3_per_atom": 8.92, "magnetic_order": "ferromagnetic", "kind_of_order_is_decided_in_this_method": true, "net_moment_μB_per_formula_unit": 2.0, "dimensions_of_bonding": 3, "is_polar": false, "nearest_neighbours_Å": {"Cu–O": 1.83, "Co–O": 1.9, "Ag–O": 2.55}, "neighbours": {"Ag": "12 O at 2.55 Å [AgO₁₂ icosahedron]", "Cu": "8 O (4 at 1.83 and 4 at 2.65 Å) [CuO₄ square, angles 87 to 93°]", "Co": "6 O at 1.90 Å [CoO₆ octahedron]", "O": "2 Cu at 1.83 and 2.65 Å, 2 Co at 1.90 Å and 1 Ag at 2.55 Å"}, "shortest_distances_of_other_pairs_Å": {"Ag–Co": 3.07, "Cu–Co": 3.07, "Ag–Cu": 3.55, "Cu–Cu": 3.55, "Co–Co": 3.55}, "lowest_mixture_of_other_formulas": [{"formula": "Cu3O4", "space_group": "P2_1/c", "share_of_atoms": 0.35, "formation_energy_eV_per_atom": -0.753, "structure_is_by_analogy": true}, {"formula": "Co3O4", "space_group": "Fd-3m", "share_of_atoms": 0.35, "formation_energy_eV_per_atom": -1.309, "structure_is_from": "the Materials Project"}, {"formula": "AgCoO2", "space_group": "P6_3/mmc", "share_of_atoms": 0.2, "formation_energy_eV_per_atom": -0.935, "structure_is_from": "the Materials Project"}, {"formula": "O2", "share_of_atoms": 0.1}], "energy_above_that_mixture_meV_per_atom": 98}, "notes_on_the_results": {"notes": ["One compound that might be among its lowest competing phases, Cu₅Co₁₉O₃₂ (structure by analogy, space group R3m, with 56 atoms in its primitive cell), went uncalculated, so the energy above the hull may be too low.", "Through its 12 O, Ag shares faces with 8 Co, edges with 6 Cu, and corners with 12 Cu. Through its 8 O, Cu shares edges with 2 Ag, 4 Cu and 8 Co, and corners with 4 Ag. Through its 6 O, Co shares faces with 2 Ag, edges with 6 Cu, and corners with 6 Co (Co–O–Co 138°).", "In its magnetic order, a distortion strains the crystal by up to 0.2% and shifts atoms by up to 0.01 Å, which is averaged out in the structure that is given. Before that averaging, Ag has 12 O (4 at 2.53 and 8 at 2.55 Å).", "Occupations of the d shells' natural orbitals, out of 1 for each spin, with U = 2.3 eV on Co: Co, majority 0.99, 0.98 × 2, 0.33 × 2 and minority 0.97, 0.96 × 2, 0.36, 0.34.", "The crystal comes out as a metal with its U, which suits insulators: a U favours moments, and an order of charges or orbitals that would open a gap can be missed."]}, "run_times": {"relaxation_and_ground_state": ["The learned potential PET-OMat, first guess at the structure, which DFT may not use (20 atoms): 8 s on 4 vCPUs (Intel Xeon).", "r²SCAN+U single point, 30 runs (20 atoms): from 24 s to 86 s (both of those: 4×4×4 k-mesh, spin-polarised) on 4 vCPUs (Intel Xeon), summing to 23 min.", "r²SCAN+U single point, 4 runs (20 atoms, spin-polarised): from 19 s (108 k-points, light settings) to 59 s (8×8×8 k-mesh) on 16 vCPUs (Intel Xeon), summing to 2.0 min.", "r²SCAN+U search for the lowest filling of the orbitals, 2 runs (20 atoms, spin-polarised, light settings): 6.0 min (16 k-points) and 12 min (3×3×3 k-mesh) on 4 vCPUs (Intel Xeon).", "r²SCAN+U relaxation, 8 runs (20 atoms): from 36 s (6×6×6 k-mesh, 6 steps) to 84 s (6×6×6 k-mesh, spin-polarised, 4 steps) on 16 vCPUs (Intel Xeon), summing to 8.4 min.", "r²SCAN+U single point with band energies, 2 runs (20 atoms, 500 k-points, spin-polarised): 23 s (bands at 5 k-points) and 73 s (bands at 249 k-points) on 16 vCPUs (Intel Xeon).", "Together these used 6.0 vCPU-hours."]}}